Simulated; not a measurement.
{"formula": "C16H38Cl2CuN6O8", "space_group": "P-1", "property": "Bader charges", "method": {"name": "r²SCAN+rVV10, with Bader's analysis of the density", "program": "our DFT code", "known_error": "In our tests on over 100 crystals, our DFT code's and VASP's mean charges of an element differed by 0.01 e in the median, and by about 0.3 e at most, in perchlorates, where our DFT code's match a calculation with all the electrons."}, "notes": ["Sites are numbered by element in the order of the structure's list, and are given only where an element's atoms differ by 0.05 e or more.", "A Bader charge is not an oxidation state: in a salt it's usually smaller, and in an alloy it also counts how the atoms share the space.", "Our own script averages the atoms' charges, and gives any maximum of the density on a bond between two like atoms of a non-metal or metalloid to those atoms.", "The remaining notes are on the crystal's structure and ground state.", "Without a U, the gap in r²SCAN+rVV10 of a compound with moments on an open d shell can be several times too narrow.", "r²SCAN+rVV10 can choose the wrong magnetic order, or give one to a crystal that really has none."], "caution": "The crystal's structure or ground state is in some doubt; see the notes after the results.", "structure": {"cell": {"a": 8.092, "b": 8.302, "c": 9.913, "alpha": 93.84, "beta": 95.6, "gamma": 117.04}, "sites": [["N", "2i", 0.0744, 0.1473, 0.8428], ["N", "2i", 0.226, 0.0278, 0.3045], ["N", "2i", 0.2718, 0.1297, 0.0784], ["H", "2i", 0.0112, 0.9392, 0.6849], ["H", "2i", 0.0235, 0.1426, 0.6285], ["H", "2i", 0.0426, 0.2515, 0.8632], ["H", "2i", 0.0896, 0.667, 0.3695], ["H", "2i", 0.1163, 0.3982, 0.4395], ["H", "2i", 0.2651, 0.8233, 0.1881], ["H", "2i", 0.259, 0.2769, 0.2524], ["H", "2i", 0.2628, 0.8317, 0.4961], ["H", "2i", 0.2653, 0.5418, 0.5857], ["H", "2i", 0.3168, 0.1252, 0.8142], ["H", "2i", 0.3361, 0.344, 0.7944], ["H", "2i", 0.3274, 0.0449, 0.0531], ["H", "2i", 0.3166, 0.3902, 0.0439], ["H", "2i", 0.3368, 0.5914, 0.2889], ["H", "2i", 0.3394, 0.4109, 0.4835], ["H", "2i", 0.4545, 0.9786, 0.3095], ["H", "2i", 0.4638, 0.2457, 0.261], ["H", "2i", 0.4933, 0.7352, 0.4325], ["H", "2i", 0.5101, 0.348, 0.0219], ["Cu", "1a", 0, 0, 0], ["C", "2i", 0.0263, 0.9515, 0.2951], ["C", "2i", 0.2399, 0.7601, 0.394], ["C", "2i", 0.2626, 0.4903, 0.4808], ["C", "2i", 0.2806, 0.2293, 0.8542], ["C", "2i", 0.3015, 0.8973, 0.2921], ["C", "2i", 0.3116, 0.1797, 0.2298], ["C", "2i", 0.3443, 0.6465, 0.3945], ["C", "2i", 0.3578, 0.2896, 0.0046], ["O", "2i", 0.0085, 0.708, 0.8984], ["O", "2i", 0.1617, 0.5327, 0.8421], ["O", "2i", 0.1883, 0.7736, 0.716], ["O", "2i", 0.3397, 0.8387, 0.9436], ["Cl", "2i", 0.174, 0.7124, 0.8493]], "relaxed_in": "r²SCAN+rVV10", "starting_structure": "a measured one from the Crystallography Open Database"}, "values": {"mean_charges_e": {"N": -1.11, "H": 0.07, "Cu": 1.04, "C": 0.29, "O": -1.06, "Cl": 3.32}, "charges_of_unlike_sites_e": {"N1": -1.09, "N2": -1.14, "N3": -1.1, "H1": 0.07, "H2": 0.04, "H3": 0.43, "H4": 0.01, "H5": 0.02, "H6": 0.0, "H7": 0.06, "H8": 0.03, "H9": 0.02, "H10": 0.05, "H11": 0.05, "H12": 0.45, "H13": 0.04, "H14": -0.02, "H15": 0.0, "H16": 0.03, "H17": 0.05, "H18": -0.01, "H19": 0.06, "C1": 0.68, "C2": 0.02, "C3": -0.03, "C4": 0.31, "C5": 0.33, "C6": 0.68, "C7": 0.04, "C8": 0.32}, "mean_basin_volumes_Å3": {"N": 10.4, "H": 6.2, "Cu": 10.4, "C": 7.9, "O": 16.1, "Cl": 5.4}}, "ground_state": {"method": "r²SCAN+rVV10", "program": "our DFT code", "energy_above_hull_meV_per_atom": 391, "magnetic_order": "ferromagnetic", "kind_of_order_is_decided_in_this_method": false}, "notes_on_the_results": {"notes": ["The remaining notes are on the crystal's structure and ground state.", "The magnetic order is undecided, since the lowest states are too close to rank with confidence. The spins lie 8.1 Å or more apart and hardly couple, so they would be paramagnetic at all but the lowest temperatures."]}, "run_times": {"this_property": ["Our DFT code, r²SCAN+rVV10 single point with Bader charges (71 atoms, 80 k-points, spin-polarised): 4.8 min on 16 vCPUs (Intel Xeon)."]}}